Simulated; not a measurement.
{"formula": "MgSnSb2", "space_group": "I-42d", "property": "large polarons", "method": {"name": "r²SCAN+rVV10, by Fröhlich's model and Feynman's solution of it, from the band masses, the Born charges and the vibrations at Γ, with the response to a field in r²SCAN", "program": "dft", "known_error": "In our tests on six simple semiconductors and halides, the electrons' coupling lay within 20% of the value that follows from measurements in five (listed by Devreese, arXiv:cond-mat/0004497) and was half of it in CuCl (whose measured phonon we took from memory), and holes, edges of d or f bands and compounds of Pb, Bi or Po weren't tested."}, "notes": ["Spin–orbit coupling is left out. Where an edge is made of the levels of Sn or Sb, other than s levels, it can change that carrier's mass severalfold, and the other values change with the mass.", "Masses are in electron masses, at the polar phonons' energy from each band edge, and α is the Fröhlich coupling. The model leaves out short-range forces, which can trap a carrier whatever its α.", "Here k is in the reciprocal vectors of the cell that is given.", "The remaining notes are on the crystal's structure and ground state.", "Without spin–orbit coupling, a narrow gap in r²SCAN+rVV10 of a compound of Sb, Te, Hg or Tl can be too wide as well as too narrow.", "With spin–orbit coupling a gap in r²SCAN+rVV10 is usually too narrow, so it needn't be nearer the real one than the gap without."], "caution": "Some of these results are doubtful; see the notes after them.", "values": {"electron_frohlich_coupling": 0.071, "electron_polaron_binding_meV": 1.8, "electron_polaron_mass_m_e": 0.081, "hole_frohlich_coupling": 0.128, "hole_polaron_binding_meV": 3.2, "hole_polaron_mass_m_e": 0.28, "mean_longitudinal_polar_phonon_meV": 25}, "structure": {"cell": {"a": 6.538, "c": 12.842}, "sites": [["Mg", "4a", 0, 0, 0], ["Sn", "4b", 0, 0, 0.5], ["Sb", "8d", 0.249, 0.25, 0.125]], "relaxed_in": "r²SCAN+rVV10", "starting_structure": "a calculated one, made by putting other elements into a structure from the Materials Project or the Crystallography Open Database and relaxing it with the learned potential PET-OMat"}, "ground_state": {"method": "r²SCAN+rVV10", "program": "dft", "energy_above_hull_meV_per_atom": 22, "magnetic_order": "none"}, "notes_on_the_results": {"notes": ["ε∞ is 11.88 and ε₀ is 13.6, and 1/ε∞ − 1/ε₀, as a mean over directions, is 0.0106. The longitudinal polar modes that screen most lie between 8 and 33 meV. One mean stands for them only roughly.", "Electrons, at Γ: the conductivity mass is 0.080, and α uses ⟨√m⟩² = 0.077. Summed over the polar modes, α is 0.07, and with a mean phonon of 25 meV the length √(ħ/2mω) is 44.6 Å. The polaron is bound by 1.8 meV, and its mass is 0.081. Another valley at the zone-boundary point k = (0.5, 0.5, 0), 0.12 eV further from the gap, is left out.", "Holes, at Γ: the conductivity mass is 0.27, and α uses ⟨√m⟩² = 0.25. Summed over the polar modes, α is 0.13, and with a mean phonon of 25 meV the length √(ħ/2mω) is 24.4 Å. The polaron is bound by 3.2 meV, and its mass is 0.28. With the band's anisotropy, the coupling adds to the polaron's mass, to first order, as α = 0.15 would in a round band. By direction and band, the masses run from about 0.064 to 0.39 or more, so one mass stands for them only roughly.", "Each band within 0.12 eV of an edge is calculated out to 0.4 Å⁻¹ from it, and interpolated smoothly between the calculated directions. The conductivity mass is from the carriers' mean squared speed in those bands, by Boltzmann's weights. Their kT is set to two fifths of the phonons' energy, so that a parabolic band's current would be carried at that energy.", "For the coupling and the range of masses, a band is taken as a parabola in each direction, which understates α and the polaron's mass where it flattens further out. Where it doesn't reach the phonons' energy, the parabola is fitted where it comes nearest to that, and is rough. In the coupling, a split-off band counts by its Boltzmann factor at 300 K, or is left out if it's over 0.04 eV away and flat in some direction. A polaron's mass is the conductivity mass times the factor that Feynman's whole solution gives for the ellipsoid that best fits its band.", "With so narrow a calculated gap, ε∞ and a light band's mass can be far off, and the polarons' values with them."]}, "run_times": {"this_property": ["r²SCAN+rVV10 finite-difference Γ-point phonons with their ground state (8 atoms, 75 k-points): 63 s on 4 vCPUs (AMD EPYC 9R45).", "r²SCAN DFPT permittivity and Born charges with their ground state (8 atoms, 75 k-points, further k-points of its own for the field's response): 1.8 min on 4 vCPUs (Intel Xeon 6975P-C).", "r²SCAN+rVV10 single point with band energies, 4 runs (8 atoms, 75 k-points): from 9 s (bands at 4 k-points) to 20 s (bands at 49 k-points) on 4 vCPUs (AMD EPYC), summing to 48 s.", "Together these used 15 vCPU-minutes."]}}